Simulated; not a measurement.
{"formula": "GdNi3", "space_group": "R-3m", "property": "surface energy and work function", "of": {"face": "(0 0 0 1)", "terminations": ["Ni, with Gd at 0.68 Å beneath it as cut", "Gd, with 3 Ni at 1.39 Å beneath it as cut"]}, "method": {"name": "r²SCAN on a slab", "program": "dft", "known_error": "In our r²SCAN tests on four faces of Fe and Ni, work functions were 0.25 to 1.0 eV too low, and Fe's mean surface energy matched measurement; other magnets' are untested."}, "notes": ["The slab was started in the crystal's magnetic order, and no other was tried at the face.", "The surface stress is rough: in our test on one face of a metal, it went from 0.8 to 1.9 N/m with the mesh and the thickness.", "The moments are sizes, for each element's outermost atoms, however deep those lie. Each is within a sphere whose radius is about 0.4 of its atom's shortest bond, so a change in that bond at the face changes the value by that alone.", "The cut breaks 42.4 Gd–Ni (2.94 to 3.11 Å), 14.1 Gd–Gd (3.17 Å) and 14.1 Ni–Ni (2.52 Å) bonds per nm², for the two new faces together.", "The slab's two sides differ, so its energy and stress are their means, and any pair of numbers is in the order of the terminations.", "The slab is bare and stoichiometric. A learned potential (PET-OMat, with Tb for Gd) chose its cut and starting positions, from which r²SCAN relaxed it, with its middle held. A reconstruction may have been missed, and no other thickness was tried.", "The remaining notes are on the crystal's structure and ground state.", "r²SCAN can give a metal moments that are too large, or that the real one lacks, and can choose the wrong order."], "values": {"mean_surface_energy_J_per_m2": 1.57, "work_function_eV": [3.59, 2.35], "mean_tensile_surface_stress_averaged_over_directions_N_per_m": 3.4, "outer_atoms_move_out_from_slab_middle_A": [{"Ni": -0.23}, {"Gd": -0.01}], "moment_within_spheres_of_topmost_atoms_μB": [{"Gd": 7.13, "Ni": 0.41}, {"Gd": 7.22, "Ni": 0.44}], "their_moment_within_spheres_in_the_crystal_μB": [{"Gd": 7.14, "Ni": 0.2}, {"Gd": 7.14, "Ni": 0.35}]}, "structure": {"cell": {"a": 4.949, "c": 24.212}, "sites": [["Gd", "3a", 0, 0, 0], ["Gd", "6c", 0, 0, 0.1384], ["Ni", "3b", 0, 0, 0.5], ["Ni", "6c", 0, 0, 0.3331], ["Ni", "18h", 0.1663, 0.8337, 0.2524]], "relaxed_in": "r²SCAN", "starting_structure": "a measured one from the Crystallography Open Database", "slab": {"atoms": 24, "thickness_A": 16.1, "surface_cell": {"a": 4.95, "b": 4.95, "gamma": 120.0}}}, "ground_state": {"method": "r²SCAN", "program": "dft", "energy_above_hull_meV_per_atom": 0, "magnetic_order": "ferrimagnetic"}, "notes_on_the_results": {"notes": ["Another cut of this face gives 1.55 J/m²."]}, "run_times": {"this_property": ["The learned potential PET-OMat, first guess at the structure, which DFT may not use (12 atoms): 11 s on 4 vCPUs (AMD EPYC).", "The learned potential PET-OMat, screening and relaxations of candidate slabs, 3 runs (at most 96 atoms): from 66 s (1 face) to 4.3 min (12 faces) on 16 vCPUs, summing to 6.9 min.", "r²SCAN relaxation in a fixed cell (24 atoms, 64 k-points, spin-polarised, cell with vacuum, 4 steps): 3.2 min on 4 vCPUs (Intel Xeon Platinum 8488C).", "r²SCAN relaxation in a fixed cell, 2 runs (spin-polarised, cell with vacuum): 3.2 min (36 atoms, 64 k-points, 4 steps) and 5.8 min (72 atoms, 20 k-points, 5 steps) on 16 vCPUs (AMD EPYC).", "r²SCAN single point, 2 runs (spin-polarised): 6.4 min (12 atoms, 1,089 k-points) and 7.2 min (24 atoms, 121 k-points, cell with vacuum) on 4 vCPUs (Intel Xeon Platinum 8259CL).", "r²SCAN single point, 2 runs (spin-polarised, cell with vacuum): 4.0 min (36 atoms, 121 k-points) and 6.6 min (72 atoms, 42 k-points) on 16 vCPUs (AMD EPYC).", "r²SCAN relaxation in a fixed cell, 2 runs (40 k-points, spin-polarised, cell with vacuum, 4 steps): 2.2 min (36 atoms) and 3.2 min (48 atoms) on 16 vCPUs (AMD EPYC).", "r²SCAN single point, 3 runs (spin-polarised): from 7 s (36 atoms, 77 k-points, cell with vacuum) to 12 s (24 atoms, 672 k-points) on one H100 GPU, summing to 28 s.", "r²SCAN single point, 3 runs (spin-polarised): from 99 s (12 atoms, 1,309 k-points) to 9.0 min (24 atoms, 693 k-points) on 16 vCPUs (AMD EPYC), summing to 13 min.", "Together these used 13 vCPU-hours and 28 s of an H100.", "These runs were for 5 cuts of its faces together."]}}